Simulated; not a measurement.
{"guest": "Ag", "face": "RuAl(100)", "about": "Ag in place of Al, from the face inwards. That bears on whether it gathers at the face of a growing film of RuAl, or is buried in it. The face was cut from the crystal with a = 2.99 Å, with Al outermost.", "method": "Plane-wave PAW DFT in VASP 6.6.1, with its usual datasets at 450 eV. rev-vdW-DF2 made the structures, from the proposals of the learned potential PET-MAD. RPBE, BEEF-vdW and r²SCAN+rVV10 are single points on those, with all lengths scaled to each one's own lattice. The face is an ideal one, in a small cell with no other defect, and energies are electronic unless they say otherwise. The slab is Al40Ru32, 11.8 Å thick with its lowest 24 atoms held, in a cell of 0.72 nm² by 25.5 Å. Its k-mesh is 3×3 for structures and 4×4 shifted for energies, which are extrapolated from a Gaussian smearing of 0.2 eV, and have a dipole correction. The slab's runs have no spin, and each state was tested for a magnet from one start in rev-vdW-DF2. Against rev-vdW-DF2's, lengths are +1.0% in RPBE, +0.6% in BEEF-vdW, -0.4% in r²SCAN+rVV10. The guest is counted from solid Ag, and the atom that it replaces from solid Al, which needn't be in equilibrium with this compound.", "search": "One Al atom was replaced in each of 3 of its planes. At each site, PET-MAD relaxed 32 starts up to 1.5 Å off the site, and DFT the lowest one or two that stayed within 2.4 Å of it and left the other atoms on theirs. Any structure in which whole planes of the film had slid was set aside, even if lower, since these values are for the unfaulted film. The guest may be lower between the atoms, on top of the face, or where a neighbour has filled the site, none of which is sought here, and nor is any barrier.", "known_errors": ["Our check against measurements, mostly quoted ones, had only lone atoms in pure metals, with no halogen and only two on a lattice site. It added the interstitials' zero-point energies. For the deepest H's energy against the enthalpy of solution in the bulk, in 14 cases (H), rev-vdW-DF2 was off by a mean 0.11 eV (24% of their mean size), and by 21% in the changes between them, which met our mark. The first figure is 42% in RPBE, 52% in BEEF-vdW and 23% in r²SCAN+rVV10. For the face's state against the deepest, beside the enthalpy of segregation, in 15 cases (C, S, Si and H), rev-vdW-DF2 was off by a mean 0.29 eV (23% of their mean size), and by 56% in the changes between them, which missed our mark. The first figure is 25% in RPBE, 25% in BEEF-vdW and 30% in r²SCAN+rVV10. Those on a lattice site were off by 0.70 eV (50%) and 0.75 eV (79%), against measurements that we had marked beforehand as weak.", "In random samples, the differences between a case's states and tops moved by a mean 0.01 eV (1% of their mean size) and at most 0.10 eV, in 174 cases, with two more k-points each way in rev-vdW-DF2. Lone atoms' formation energies then moved by a mean 0.01 eV (1% of their mean size) and at most 0.14 eV, in 171 cases. The Bader charges' grid wasn't tested.", "Our DFT code, a second code with its own datasets, differed on the energies between states and tops by a mean 0.02 eV (1% of their mean size) and at most 0.14 eV, in 122 cases, and in r²SCAN+rVV10 by a mean 0.02 eV (1% of their mean size) and at most 0.15 eV, in 122 cases. It didn't repeat the formation energies.", "On lattice sites, a larger slab moved those differences in rev-vdW-DF2 by a mean 0.11 eV (13% of their mean size) and at most 0.53 eV, in 18 cases, and the formation energies by a mean 0.09 eV (5% of their mean size) and at most 0.59 eV, in 20 cases.", "Between the atoms, a larger slab moved those differences in rev-vdW-DF2 by a mean 0.08 eV (4% of their mean size) and at most 0.37 eV, in 9 cases, and the formation energies by a mean 0.05 eV (4% of their mean size) and at most 0.20 eV, in 9 cases.", "With three times the starts, on the same potential, 1 of 119 states and 1 of 15 tops were new or over 0.05 eV lower."], "sites": [{"site_under_the_outermost_atoms_Å": 0.0, "the_guest_lies": "in the site", "formation_energy_eV": {"rev-vdW-DF2": 1.34, "RPBE": 1.22, "BEEF-vdW": 1.23, "r²SCAN+rVV10": 1.65, "range": "0.43 eV, 32% of their mean size", "signs": "agree"}, "energy_over_that_at_5.8_Å_eV": {"rev-vdW-DF2": -2.03, "RPBE": -2.22, "BEEF-vdW": -2.35, "r²SCAN+rVV10": -2.07, "range": "0.32 eV, 15% of their mean size", "signs": "agree"}, "in_rev-vdW-DF2": {"move_off_the_site_Å": 0.53, "height_over_the_clean_face's_outermost_atoms_Å": 0.53, "nearest_neighbours_Å": {"Ru": [2.78, 2.78, 2.78, 2.78], "Al": [2.98, 2.98, 2.98, 2.98, 3.34]}, "bader_charge_e": -0.23, "largest_move_of_a_film_atom_Å": 0.06, "it_and_its_neighbours_Å": "Ag 0.00 0.00 0.53; Ru 2.09 0.00 -1.31; Ru 0.00 -2.09 -1.31; Ru 0.00 2.09 -1.31; Ru -2.10 0.00 -1.31; Al -2.08 -2.08 0.02; Al 2.08 -2.08 0.02; Al 2.08 2.08 0.02; Al -2.08 2.08 0.02; Al 0.00 0.00 -2.81"}}, {"site_under_the_outermost_atoms_Å": 2.8, "the_guest_lies": "in the site", "formation_energy_eV": {"rev-vdW-DF2": 3.04, "RPBE": 3.12, "BEEF-vdW": 3.24, "r²SCAN+rVV10": 3.4, "range": "0.36 eV, 11% of their mean size", "signs": "agree"}, "energy_over_that_at_5.8_Å_eV": {"rev-vdW-DF2": -0.32, "RPBE": -0.32, "BEEF-vdW": -0.34, "r²SCAN+rVV10": -0.31, "range": "0.03 eV, 9% of their mean size", "signs": "agree"}, "in_rev-vdW-DF2": {"move_off_the_site_Å": 0.04, "height_over_the_clean_face's_outermost_atoms_Å": -2.77, "nearest_neighbours_Å": {"Ru": [2.64, 2.64, 2.64, 2.64, 2.67, 2.67, 2.67, 2.67], "Al": [2.82, 2.99, 2.99, 2.99, 2.99, 3.01]}, "bader_charge_e": -0.22, "largest_move_of_a_film_atom_Å": 0.08, "it_and_its_neighbours_Å": "Ag 0.00 0.00 -2.77; Ru 2.14 0.00 -4.31; Ru 0.00 -2.14 -4.31; Ru -2.14 0.00 -4.31; Ru 0.00 2.14 -4.31; Ru -2.14 0.00 -1.18; Ru 0.00 2.14 -1.18; Ru 2.14 0.00 -1.18; Ru 0.00 -2.14 -1.18; Al 0.00 0.00 0.05; Al -2.11 2.11 -2.80; Al -2.11 -2.12 -2.80; Al 2.12 2.11 -2.80; Al 2.12 -2.12 -2.80; Al 0.00 0.00 -5.78"}}, {"site_under_the_outermost_atoms_Å": 5.8, "the_guest_lies": "in the site", "formation_energy_eV": {"rev-vdW-DF2": 3.37, "RPBE": 3.45, "BEEF-vdW": 3.58, "r²SCAN+rVV10": 3.71, "range": "0.34 eV, 10% of their mean size", "signs": "agree"}, "in_rev-vdW-DF2": {"move_off_the_site_Å": 0.02, "height_over_the_clean_face's_outermost_atoms_Å": -5.77, "nearest_neighbours_Å": {"Ru": [2.63, 2.63, 2.63, 2.63, 2.63, 2.63, 2.63, 2.63], "Al": [2.98, 3.0, 3.0, 3.0, 3.0, 3.01]}, "bader_charge_e": -0.19, "largest_move_of_a_film_atom_Å": 0.06, "it_and_its_neighbours_Å": "Ag 0.00 0.00 -5.77; Ru -2.14 0.00 -7.29; Ru 0.00 2.14 -7.29; Ru 0.00 -2.14 -7.29; Ru 2.14 0.00 -7.29; Ru 0.00 2.15 -4.26; Ru -2.15 0.00 -4.26; Ru 2.15 0.00 -4.26; Ru 0.00 -2.15 -4.25; Al 0.00 0.00 -2.79; Al 2.12 -2.12 -5.77; Al -2.12 -2.12 -5.77; Al 2.12 2.12 -5.77; Al -2.12 2.12 -5.77; Al 0.00 0.00 -8.78"}}], "run_times": ["rev-vdW-DF2 single points on a crystal at several volumes in VASP, 3 runs (1 to 2 atoms): 347 to 379 s each on 16 vCPUs (AMD EPYC).", "RPBE single points on a crystal at several volumes in VASP, 3 runs (1 to 2 atoms): 19 to 29 s each on 16 vCPUs (AMD EPYC).", "BEEF-vdW single points on a crystal at several volumes in VASP, 3 runs (1 to 2 atoms): 347 to 414 s each on 16 vCPUs (AMD EPYC).", "r²SCAN+rVV10 single points on a crystal at several volumes in VASP, 3 runs (1 to 2 atoms): 96 to 118 s each on 16 vCPUs (AMD EPYC).", "a search with the learned potential PET-MAD, 4 runs (72 atoms): 34 to 69 s each on 16 vCPUs (AMD EPYC, Intel Xeon).", "rev-vdW-DF2 relaxation of a slab in VASP, with the learned potential PET-MAD choosing the steps, 5 runs (72 atoms): 865 to 1,344 s each on 16 vCPUs (AMD EPYC, Intel Xeon).", "rev-vdW-DF2 single point on a slab in VASP, with Bader's charges by critic2, 4 runs (72 atoms): 494 to 1,074 s each on 16 vCPUs (AMD EPYC).", "RPBE, BEEF-vdW and r²SCAN+rVV10 single points on a slab in VASP, 4 runs (72 atoms): 2,031 to 3,204 s each on 16 vCPUs (AMD EPYC, Intel Xeon).", "rev-vdW-DF2 test for spin in VASP, 4 runs (72 atoms): 1,787 to 2,709 s each on 16 vCPUs (AMD EPYC)."]}